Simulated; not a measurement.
{"formula": "Ba2Al3Si2", "space_group": "C2/m", "property": "Bader charges", "method": {"name": "r²SCAN, with Bader's analysis of the density", "program": "our DFT code", "known_error": "In our tests on over 100 crystals, our DFT code's and VASP's mean charges of an element differed by 0.01 e in the median, and by about 0.3 e at most, in perchlorates, where our DFT code's match a calculation with all the electrons."}, "notes": ["Sites are numbered by element in the order of the structure's list, and are given only where an element's atoms differ by 0.05 e or more.", "A Bader charge is not an oxidation state: in a salt it's usually smaller, and in an alloy it also counts how the atoms share the space.", "Our own script averages the atoms' charges, and gives any maximum of the density on a bond between two like atoms of a non-metal or metalloid to those atoms.", "Electrons between the atoms, as in an electride, count as an atom's unless the density has a maximum there."], "values": {"mean_charges_e": {"Ba": 1.18, "Al": 0.5, "Si": -1.94}, "charges_of_unlike_sites_e": {"Al1": 0.26, "Al2": 0.62}, "mean_basin_volumes_Å3": {"Ba": 29.1, "Al": 18.9, "Si": 36.0}}, "structure": {"cell": {"a": 13.026, "b": 4.075, "c": 7.119, "beta": 98.63}, "sites": [["Ba", "4i", 0.3278, 0, 0.2619], ["Al", "2a", 0, 0, 0], ["Al", "4i", 0.055, 0, 0.3626], ["Si", "4i", 0.3835, 0, 0.7948]], "relaxed_in": "r²SCAN", "starting_structure": "a calculated one from the Alexandria database"}, "ground_state": {"method": "r²SCAN", "program": "our DFT code", "energy_above_hull_meV_per_atom": 107, "magnetic_order": "none"}, "run_times": {"this_property": ["Our DFT code, r²SCAN single point with Bader charges (7 atoms, 540 k-points): 9 s on 16 vCPUs (AMD EPYC)."]}}